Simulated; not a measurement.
{"formula": "Ni2Cu5Ga", "space_group": "Pbam", "property": "optical response and colour of a metal", "method": {"name": "r²SCAN", "program": "dft", "known_error": "In our tests on 21 metals, its reflectance near 633 nm missed the measured one by 4 percentage points in the median, but by 19 to 28 in copper, TiN and AuAl₂, and in an earlier test by 38 in VN."}, "notes": ["The spectrum is that of independent particles, without local fields or spin–orbit coupling. The free electrons' damping isn't calculated, but taken as 0.1 eV. The transitions between bands are smeared by 0.1 eV, and their lifetimes, which would smooth peaks and dips, are left out.", "A reflectance is a flat surface's at normal incidence, and the colour is that of its mirror reflection in daylight. They and ε are means over polarisations. The film is free-standing and has that mean ε, and the sunlight is AM1.5G. The sphere is far smaller than the wavelength, and a value for a range is a mean over photon energy.", "r²SCAN puts the filled d bands of Cu too high, so any transitions from them begin too low, in a true metal by some tenths of an eV.", "The lowest plasmon is taken as the first energy at which ε₁ rises through zero with an ε₂ under 2, or under 5 if that zero is sharp. The strongest peak of energy loss can lie far higher. Over 8 eV ε₁ often grazes zero, so the plasmon can be many eV wide, and another zero could have counted. Its energy hasn't been tested against measurement."], "structure": {"cell": {"a": 5.078, "b": 10.144, "c": 3.542}, "sites": [["Ni", "4g", 0.2314, 0.3793, 0], ["Cu", "2b", 0, 0, 0.5], ["Cu", "4g", 0.2292, 0.13, 0], ["Cu", "4h", 0.022, 0.7515, 0.5], ["Ga", "2d", 0, 0.5, 0.5]], "relaxed_in": "r²SCAN", "starting_structure": "a calculated one from the Alexandria database"}, "values": {"unscreened_plasma_energy_of_free_electrons_eV": 4.9, "least_unscreened_plasma_energy_over_polarisations_eV": 4.66, "polarisation_of_plasmon_and_onset": "along c", "lowest_plasmon_eV": 11.42, "interband_onset_eV": null, "reflectance_percent": {"450 nm": 58, "550 nm": 65, "633 nm": 68, "650 nm": 68}, "permittivity_at_633_nm": {"ε1": -13, "ε2": 19}, "interband_ε2": {"0.5 eV": 107, "0.75 eV": 93, "1 eV": 48, "1.25 eV": 30, "1.5 eV": 25, "2 eV": 17, "3 eV": 9.3, "5 eV": 7.4}, "plasmonic_quality_−ε1/ε2_at_633_nm": 0.69, "colour_CIELAB": {"L*": 85, "a*": 0, "b*": 6, "C*": 6}, "sunlight_absorbed_by_an_opaque_piece_percent": 30, "daylight_through_a_10_nm_film_percent": 27, "width_of_hyperbolic_range_eV": 0.0, "absorption_of_a_small_sphere_in_water_um2_per_um3": {"400 to 700 nm": 20, "700 to 1350 nm": 3.7}, "mean_interband_ε2_from_800_to_2500_nm": 58}, "ground_state": {"method": "r²SCAN", "program": "dft", "energy_above_hull_meV_per_atom": 32, "magnetic_order": "none"}, "notes_on_the_results": {"notes": ["The free electrons' plasma energy is 4.90 eV (4.7 along a, 4.8 along b and 5.2 along c). The plasmon is given for light polarised along c, where the crystal conducts best. That polarisation's ε₁ first rises through zero at 4.42 eV, but with an ε₂ of 5.6 that is too damped to count as a plasmon. The lowest zero that is sharp, or has little loss, is the plasmon at 11.42 eV.", "Up to 8 eV, the mean ε₂ of the transitions between bands has a local peak of 7.9 at 5.3 eV. For light polarised along c, the ε₂ of the transitions between bands is already over 1 at 0.3 eV, the lowest energy that is looked at, so no onset is given. A clear window, in which it stays under 1 just above the plasmon, is looked for only where the plasmon lies under 5 eV.", "At 633 nm, depending on the polarisation, it reflects 67% along a, 69% along b and 69% along c, a contrast of 2 points.", "Between 0.5 and 5 eV, a small sphere of it in water absorbs with its most prominent peak at 4.24 eV, where its cross-section for each volume is 67 μm² per μm³ and ε is −1.0 + 5.5i for the polarisation that absorbs most. The sphere's plasmon needs ε₁ near −3.5 and a small ε₂.", "From 5.09 eV to 5.36 eV, ε₁ is negative for one polarisation and positive for another, and that is the widest of several such stretches. But to count as hyperbolic it has to be larger in size than ε₂ in both, and no such range is 0.05 eV wide. Within that stretch it comes nearest at 5.21 eV, where ε is 0.52 + 7.5i along a, 0.52 + 7.9i along b and −0.57 + 8.4i along c."]}, "run_times": {"this_property": ["r²SCAN single point with independent-particle optics (16 atoms, 324 k-points, 162-point k-mesh for the optics, 228 bands, k·p interpolation between the k-points): 7.3 min on 4 vCPUs (Intel Xeon)."]}}